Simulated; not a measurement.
{"formula": "GeO2", "space_group": "Pbcn", "property": "Raman spectrum", "method": {"name": "harmonic modes at Γ, from force constants, Born charges and Raman tensors by perturbation theory in r²SCAN, with Placzek's formula for a powder's areas at 532 nm and 300 K, off resonance", "program": "The DFT code, with our own scripts for the modes, their symmetries and their areas", "known_error": "In our tests on 40 insulators, half of 110 measured Raman lines were met within 1.4%, and nine in ten within 7%; the line of largest area was the one that is measured strongest in 8 of 10 crystals (whose spectra we took from memory), and no efficiency was set against a measured one."}, "notes": ["Strongest means of largest area. Widths aren't calculated, and a narrow line may stand taller.", "Only a few kinds of bond are examined in naming a mode's motion, so it may also stretch others.", "The remaining notes are on the crystal's structure and ground state.", "The gap in r²SCAN is typically 20 to 30% too narrow, by our tests."], "caution": "Some of these results are doubtful; see the notes after them.", "values": {"lines_allowed_by_symmetry": 18, "strongest_line_cm-1": 407, "strongest_line_percent_of_area": 35, "strongest_line_efficiency_1e-9_per_cm_per_sr": 36, "total_efficiency_1e-9_per_cm_per_sr": 100, "lines": [{"frequency_cm-1": 199, "symmetry": "B3g", "area_percent_of_strongest": "<1", "kinetic_energy_and_motion": "Ge 97%"}, {"frequency_cm-1": 204, "symmetry": "Ag", "area_percent_of_strongest": 30, "kinetic_energy_and_motion": "Ge 95%"}, {"frequency_cm-1": 218, "symmetry": "B1g", "area_percent_of_strongest": 6, "kinetic_energy_and_motion": "Ge 98%"}, {"frequency_cm-1": 288, "symmetry": "B1g", "area_percent_of_strongest": 11, "kinetic_energy_and_motion": "Ge 94%"}, {"frequency_cm-1": 296, "symmetry": "B3g", "area_percent_of_strongest": "<1", "kinetic_energy_and_motion": "O 93%"}, {"frequency_cm-1": 337, "symmetry": "B2g", "area_percent_of_strongest": 31, "kinetic_energy_and_motion": "Ge 91%"}, {"frequency_cm-1": 407, "symmetry": "Ag", "area_percent_of_strongest": 100, "kinetic_energy_and_motion": "O 99%"}, {"frequency_cm-1": 419, "symmetry": "B1g", "area_percent_of_strongest": 3, "kinetic_energy_and_motion": "O 100%"}, {"frequency_cm-1": 446, "symmetry": "B3g", "area_percent_of_strongest": "<1", "kinetic_energy_and_motion": "Ge 92%"}, {"frequency_cm-1": 504, "symmetry": "Ag", "area_percent_of_strongest": 28, "kinetic_energy_and_motion": "O 99%; stretches Ge–O"}, {"frequency_cm-1": 522, "symmetry": "B2g", "area_percent_of_strongest": 3, "kinetic_energy_and_motion": "O 97%"}, {"frequency_cm-1": 552, "symmetry": "B3g", "area_percent_of_strongest": 13, "kinetic_energy_and_motion": "O 99%; stretches Ge–O"}, {"frequency_cm-1": 558, "symmetry": "B1g", "area_percent_of_strongest": 4, "kinetic_energy_and_motion": "O 95%; stretches Ge–O"}, {"frequency_cm-1": 613, "symmetry": "B2g", "area_percent_of_strongest": 2, "kinetic_energy_and_motion": "O 96%"}, {"frequency_cm-1": 719, "symmetry": "Ag", "area_percent_of_strongest": 15, "kinetic_energy_and_motion": "O 98%; stretches Ge–O"}, {"frequency_cm-1": 742, "symmetry": "B3g", "area_percent_of_strongest": 6, "kinetic_energy_and_motion": "O 96%; stretches Ge–O"}, {"frequency_cm-1": 790, "symmetry": "B1g", "area_percent_of_strongest": 11, "kinetic_energy_and_motion": "O 97%; stretches Ge–O"}, {"frequency_cm-1": 821, "symmetry": "B2g", "area_percent_of_strongest": 23, "kinetic_energy_and_motion": "O 98%; stretches Ge–O"}], "optical_modes_by_where_symmetry_allows_them": {"Raman": "4Ag + 5B1g + 4B2g + 5B3g", "infrared": "4B1u + 3B2u + 4B3u", "neither Raman nor infrared": "4Au"}, "mean_electronic_permittivity": 4.11}, "measured": ["Measured on GeO2 (P42/mnm): electronic permittivity 4.4 (along c).", "Measured on GeO2 (P42/mnm): electronic permittivity 4.1 (in the basal plane)."], "structure": {"cell": {"a": 4.31, "b": 5.326, "c": 4.771}, "sites": [["Ge", "4c", 0, 0.1578, 0.25], ["O", "8d", 0.2319, 0.1133, 0.5794]], "relaxed_in": "r²SCAN", "starting_structure": "a calculated one from the Materials Project"}, "ground_state": {"method": "r²SCAN", "program": "dft", "energy_above_hull_meV_per_atom": 36, "magnetic_order": "none"}, "notes_on_the_results": {"notes": ["In the vibration at 407 cm⁻¹, with the largest move of an atom taken as 0.1 Å, the first-order changes of length include 0.00 to +0.03 Å for Ge–O (1.87 to 1.94 Å long, and changing most at 1.87).", "With a least direct gap of only 2.81 eV in r²SCAN, the Raman strengths are rough, and in our test a gap of 1.2 eV gave ZnO the wrong strongest line. They grow fast as a gap narrows, so any error in the gap shows in them, and a laser of 2.33 eV that is near the real gap, or above it, gives other strengths, by resonance.", "A separate calculation of its harmonic spectrum, by frozen waves, found no imaginary mode at its own wavevectors.", "The remaining notes are on the crystal's structure and ground state.", "The crystal lies 36 meV per atom above another structure of this formula, one from the Materials Project in space group P4_2/mnm."]}, "run_times": {"this_property": ["r²SCAN DFPT Γ-point phonons, permittivity and Born charges with their ground state (12 atoms, 150 k-points, further k-points of its own for the field's response): 25 s on 16 vCPUs (AMD EPYC).", "r²SCAN DFPT Raman tensors and χ⁽²⁾ with their ground state (12 atoms, 150 k-points, 336-point k-mesh for the density and further k-points of its own for the field's response): 60 s on 16 vCPUs (AMD EPYC).", "Together these used 23 vCPU-minutes."]}}